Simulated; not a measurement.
{"formula": "MgRhF6", "space_group": "R-3", "property": "quasiparticle band gap", "method": {"name": "G₀W₀ from r²SCAN, without phonons or spin–orbit coupling", "program": "VASP 6.6.1", "known_error": "We have no test on such magnets, and in our tests on 16 magnetic insulators of 3d metals, G₀W₀ from r²SCAN missed the measured gap, mostly an optical one, by 0.35 eV on average and by 1.1 at worst, and was usually too narrow. Our tests of G₀W₀ on magnets broadened the response by 0.4 eV, and not by 0.1 as here, and didn't use VASP's spectral method."}, "notes": ["The least direct gap is taken within one spin.", "VASP gives the quasiparticle levels, in the ground state's magnetic order, and our own scripts extrapolate them in k-points and basis and interpolate them between k-points.", "Coordinates of k are in the reciprocal axes of the conventional cell.", "The remaining notes are on the crystal's structure and ground state.", "r²SCAN can choose the wrong magnetic order, or give one to a crystal that really has none."], "caution": "Some of these results are doubtful; see the notes after them.", "values": {"band_gap_eV": 1.78, "gap_type": "indirect", "valence_top_at": "near k = (0, 0.55, 0.27)", "conduction_bottom_at": "Γ", "least_direct_gap_eV": 1.88, "least_direct_gap_at": "zone-boundary point k = (0.5, 0, 0.5)", "numerical_error_eV": 0.07, "band_gap_with_spin_orbit_eV": null, "band_gap_in_r²SCAN_eV": 0.34, "distance_between_the_two_spins'_valence_tops_eV": 0.37, "distance_between_the_two_spins'_conduction_bottoms_eV": 2.4, "quasiparticle_weight_at_valence_top": 0.53, "quasiparticle_weight_at_conduction_bottom": 0.51}, "structure": {"cell": {"a": 4.995, "c": 13.551}, "sites": [["Mg", "3a", 0, 0, 0], ["Rh", "3b", 0, 0, 0.5], ["F", "18f", 0.0089, 0.3706, 0.2491]], "relaxed_in": "r²SCAN", "starting_structure": "a calculated one from the Materials Project"}, "ground_state": {"method": "r²SCAN", "program": "our DFT code", "energy_above_hull_meV_per_atom": 0, "band_gap_eV": 0.33, "magnetic_order": "ferromagnetic", "kind_of_order_is_decided_in_this_method": false}, "notes_on_the_results": {"notes": ["Both edges belong to the minority spin.", "The valence top of the minority spin lies 0.37 eV above the other spin's, and the conduction bottom of the minority spin lies 2.40 eV below the other spin's. The two bottoms lie 2.23 eV apart in r²SCAN.", "By their charge within the atoms' spheres, at the nearest k-points that were calculated, the states at the top are 60% Rh d and 33% F p, and those at the bottom 71% Rh d and 19% F p. Those at the other spin's bottom are 61% Rh d and 27% F p. In these runs r²SCAN's own gap is 0.34 eV. The electrons' permittivity ε∞, in the RPA on r²SCAN's orbitals, is 3.4 on the finest mesh. The quasiparticles' weights Z are 0.53 at the top and 0.51 at the bottom.", "Convergence: meshes of 8, 16 and 25 k-points, with the screening and the empty bands cut off at 100 eV, put the two edge states 1.75 eV apart. Extrapolating the mesh changes that by −0.02 eV, and extrapolating the basis by +0.06 eV. These steps are numerical, and only their sum is G₀W₀'s gap. The basis's effect was found on a coarse mesh, with cutoffs of up to 400 eV, and carried to these states by a fit on their orbitals. The gap's numerical error is about ±0.07 eV, mostly from the k-mesh. The error of the conduction bottoms' distance is about ±0.09 eV.", "With spin–orbit coupling and the spins along c, the gap is 1.76 eV and the two spins' conduction bottoms lie 2.40 eV apart. The shifts are those of like states in self-consistent r²SCAN+U, at the edges' k-points and others near them in energy. That run has a U of 4 eV, starts from the collinear filling of the d orbitals, and tries no other. These values with the coupling are unsure, since on Rh the coupling may be strong enough to reorder a shell or to bring another level to the gap, which such shifts would miss.", "With a weight Z as low as 0.51 the one-step correction is unreliable, which the numerical error doesn't cover. Spin–orbit coupling on Rh could move the gap by tenths of an eV or more, either way.", "The main G₀W₀ runs broaden the response by 0.1 eV, on 512 frequencies, and find the self-energy by VASP's spectral method, with their GW step on an unpatched build. Those for the basis's effect, of which only the differences are used, broaden it by 0.4 eV, on 128, without that method. The numerical error has no term for either broadening, which can leave the gap too wide where the starting gap is narrow. Here that effect may be about as large as the error.", "The numerical error leaves out that of the integral over frequency in the basis's runs, which is least accurate for empty d levels.", "The remaining notes are on the crystal's structure and ground state.", "The magnetic order is undecided, since the lowest states are too close to rank with confidence.", "The gap depends on the order: in r²SCAN and on the same k-points, another state, with opposed spins and no net moment, has a gap that is 0.11 eV wider.", "The ground state leaves out spin–orbit coupling, which is strong on Rh, and can change or remove the moments, and with them the order and any gap."]}, "run_times": {"this_property": ["Our DFT code, r²SCAN single point with band energies (8 atoms, 8×8×8 k-mesh, bands at 6 k-points, spin-polarised): 15 s on 4 vCPUs (AMD EPYC)."]}}